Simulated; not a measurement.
{"formula": "Ca3Ga3TaSi2O14", "space_group": "P321", "property": "the electronic and static permittivities, Born charges and optical vibrations at Γ", "method": {"name": "a repeat of the dielectric response, starting from the crystal as relaxed in r²SCAN", "program": "VASP 6.6.1", "run_in": "r²SCAN", "the_first_calculation_was_run_in": "r²SCAN", "as_run": ["VASP calculated the response to a field from finite fields, and the vibrations at Γ from displacements in r²SCAN, for the crystal as our DFT code relaxed it."], "by_quantity": ["birefringence: r²SCAN, of the electrons alone, at long wavelengths; in size", "refractive index: r²SCAN, of the electrons alone, at long wavelengths"], "the_first_calculation_in_general": "Perturbation theory gives the electronic permittivity and, except in most magnets, the Born charges. Where it can't take the ground state's functional, another stands in. Harmonic vibrations give the ions' part. Against measurements, r²SCAN's electronic permittivity was typically 5% off (HSE06's 2%), at worst 31% high or 66% low, and the top frequency 3%. Across 120 crystals, r²SCAN's static permittivity was typically 4% off below 20, and 21% above. Our DFT code gives the electrons' response and force constants. A repeat uses VASP. Our own scripts take slopes where runs give only forces or Berry phases, impose symmetry and sum rules, find the modes, and apply Gonze and Lee's formulas.", "caveats": ["VASP's response to a field is on a fixed k-mesh, and unlike our DFT code's has no test of its own error."]}, "notes": ["VASP calculated the response to a field from finite fields, and the vibrations at Γ from displacements in r²SCAN, for the crystal as our DFT code relaxed it.", "VASP's response to a field is on a fixed k-mesh, and unlike our DFT code's has no test of its own error. We set its finite fields up to 2.5 times as strong as those from which VASP warns of tunnelling."], "values": {"electronic_permittivity": 3.27, "static_permittivity": 26.7, "refractive_index": 1.807, "birefringence": 0.067, "lowest_optical_vibration_at_Γ_in_cm⁻¹": 38, "highest_vibration_at_Γ_without_the_longitudinal_shift_in_cm⁻¹": 997, "highest_vibration_at_Γ_with_the_longitudinal_shift_in_cm⁻¹": 1037}, "structure": {"cell": {"a": 8.105, "c": 4.978}, "sites": [["Ca", "3e", 0.4234, 0, 0], ["Ga", "3f", 0.7448, 0, 0.5], ["Ta", "1a", 0, 0, 0], ["Si", "2d", "1/3", "2/3", 0.5511], ["O", "2d", "1/3", "2/3", 0.2304], ["O", "6g", 0.0846, 0.2252, 0.2361], ["O", "6g", 0.1554, 0.679, 0.6903]], "relaxed_in": "r²SCAN", "starting_structure": "a measured one from the Crystallography Open Database"}, "notes_on_the_results": {"notes": ["Electronic permittivity ε∞, with the ions held: 3.18 in the plane of a and b and 3.43 along c, with a mean of 3.27. Well below the gap and above the vibrations, the mean gives a refractive index of 1.807, and the birefringence is 0.067, with the higher index for a field along c.", "Born charges in e, as means over directions, with their range over an element's sites: Ca +2.48, Ga +2.98, Ta +5.73, Si +3.08, O −2.18 to −1.80.", "Static permittivity, with the ions free and the cell held: 20.6 in the plane of a and b and 38.8 along c, with a mean of 26.7. VASP's static permittivity is only rough, since a small error in the forces would change it by more than a fifth, but it's compared all the same. Of the 23.4 that the ions add to the mean, 8.84 comes from the vibration at 38 cm⁻¹ (kinetic energy 77% O and 17% Ca) and 7.41 from that at 71 cm⁻¹ (75% Ca and 17% O). The polar vibrations' mean frequency, weighted by what each adds and taken over inverse squares, is 55 cm⁻¹.", "Optical vibrations at Γ, without the longitudinal shift, run from 38 to 997 cm⁻¹, and number 66. The lowest one's kinetic energy is 77% O and 17% Ca, and the highest one's 58% O and 42% Si. With the field that a long polar wave brings, the highest frequency in any direction is 1037 cm⁻¹."]}, "run_times": {"this_calculation": ["VASP, r²SCAN finite-field permittivity and Born charges with their ground state (23 atoms, 36 k-points): 65 min on 16 vCPUs (AMD EPYC).", "VASP, r²SCAN forces in one displaced cell for Γ phonons, 26 runs (23 atoms, 36 k-points): 3.0 to 8.8 min each on 16 vCPUs, summing to 2.1 h.", "Together these used 51 vCPU-hours."]}}